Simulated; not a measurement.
{"material": "amorphous La₀.₉Hf₀.₁O₁.₅₅ on SiGe", "family": "amorphous insulators on silicon, germanium and other cubic channels", "design": {"channel": "SiGe", "host": "La", "guest": "Hf", "share": 0.1, "nitrogen": 0}, "what": "one cell of amorphous La₀.₉Hf₀.₁O₁.₅₅", "formula": "Hf4La32O56", "method": "Quenched from the melt with the learned potential PET-MAD, which also gave the vibrations, and relaxed with its cell in r²SCAN (our DFT code). The gap with vibrations is from one snapshot, so its difference from the gap at rest is noisy. A gap is at Γ. It passes over one filled level for every 20 anions, and up to as many empty ones that are spread over fewer than ten atoms. The optical permittivity is from r²SCAN in VASP.", "check_against_measurements": {"summary": "This method failed its check, against internal photoemission from one group on 12 channels and photoemission from seven groups on silicon. Between channels, a change in the insulator's conduction edge over the channel's valence edge was 0.68 eV off (root mean square), where 0.5 was allowed and predicting no change gives 0.70. A change of insulator was 0.69 eV off for electrons, against 0.64, and 0.87 for holes, against 0.92. Without silica, both were about twice as far off as predicting no change. Against internal photoemission, the conduction edges of insulators other than silica lay 0.5 eV too low on silicon, on average, and 0.5 eV too high on germanium. Barriers for holes were 0.7 eV too high on average, and Al₂O₃'s and HfO₂'s on silicon 0.9 to 2.3 eV too high. Nine of the alloy channels weren't compared, SiGe among them. The channel's gap, which the barrier for electrons subtracts, is unchecked, as are the density, the permittivity and the bonds.", "properties": {}}, "caveats": ["By our own rule, a cell is partly crystallised if its cations' strongest Bragg peak is over half a perfect crystal's. Glassy ones have 0.15 to 0.4 of it, and some lie between.", "The hybrid's gaps of these glasses can miss those of real films by about 2 eV either way. Silica's is 9.9 eV against a measured 8.9 (Afanas'ev and Stesmans, 2000)."], "quench_ps": 13.8, "partly_crystallised": true, "density_g_cm3": 6.402, "optical_permittivity_zz": 4.187, "gap_ev": {"r2scan": 3.878, "hse06": 4.84, "dielectric_dependent_pbe0": 5.478, "dielectric_dependent_pbe0_with_vibrations": 5.162}, "cations": {"Hf": {"anions_around": 5.25, "median_bond_angstrom": 2.054}, "La": {"anions_around": 6.375, "median_bond_angstrom": 2.46}}, "largest_force_left_ev_angstrom": 0.037, "structure_from_learned_potential": {"lattice_angstrom": [[11.56, 0.0, 0.0], [0.0, 11.56, 0.0], [0.0, 0.0, 11.56]], "sites_fractional": [["La", 0.0673, 0.8371, 0.0202], ["La", 0.1599, 0.2267, 0.7716], ["O", 0.754, 0.9516, 0.5021], ["O", 0.9202, 0.5987, 0.349], ["La", 0.495, 0.1563, 0.897], ["O", 0.7872, 0.0907, 0.1161], ["La", 0.4202, 0.8261, 0.213], ["O", 0.8639, 0.7511, 0.0226], ["La", 0.3737, 0.8652, 0.9065], ["La", 0.38, 0.4199, 0.9295], ["O", 0.4183, 0.5135, 0.754], ["O", 0.146, 0.0853, 0.616], ["La", 0.7107, 0.897, 0.0854], ["La", 0.3598, 0.7677, 0.5107], ["O", 0.5879, 0.3926, 0.9704], ["O", 0.6107, 0.4913, 0.2079], ["O", 0.2007, 0.5031, 0.9453], ["Hf", 0.9101, 0.4073, 0.322], ["O", 0.7612, 0.9323, 0.8892], ["O", 0.8698, 0.2267, 0.4052], ["La", 0.6086, 0.5999, 0.0446], ["O", 0.0086, 0.8028, 0.239], ["O", 0.6806, 0.6016, 0.839], ["O", 0.1677, 0.0481, 0.2669], ["O", 0.7457, 0.678, 0.56], ["O", 0.9478, 0.2368, 0.7065], ["O", 0.543, 0.8355, 0.5735], ["O", 0.0567, 0.7504, 0.84], ["La", 0.6895, 0.3023, 0.1382], ["O", 0.5237, 0.4628, 0.4882], ["La", 0.2018, 0.1146, 0.0537], ["La", 0.9457, 0.4341, 0.6341], ["La", 0.348, 0.4073, 0.5911], ["La", 0.6711, 0.6081, 0.3683], ["La", 0.0003, 0.4158, 0.0066], ["Hf", 0.9005, 0.6593, 0.1802], ["O", 0.0405, 0.6127, 0.0874], ["O", 0.8306, 0.3003, 0.9848], ["O", 0.2618, 0.7822, 0.0574], ["La", 0.8636, 0.7008, 0.8243], ["O", 0.1902, 0.9745, 0.8864], ["La", 0.6722, 0.9748, 0.7177], ["La", 0.893, 0.7971, 0.5072], ["O", 0.3772, 0.2378, 0.7029], ["O", 0.5919, 0.9449, 0.2678], ["O", 0.3386, 0.2476, 0.4516], ["O", 0.4863, 0.6954, 0.3526], ["O", 0.6866, 0.1645, 0.7955], ["O", 0.013, 0.6287, 0.6169], ["La", 0.9346, 0.0988, 0.5602], ["La", 0.2288, 0.6027, 0.1354], ["O", 0.27, 0.5937, 0.5589], ["O", 0.3809, 0.0089, 0.067], ["O", 0.4871, 0.99, 0.7911], ["O", 0.0053, 0.2981, 0.2132], ["O", 0.5592, 0.171, 0.0813], ["O", 0.0374, 0.412, 0.4414], ["O", 0.135, 0.8259, 0.4989], ["O", 0.4137, 0.5432, 0.0917], ["Hf", 0.5901, 0.9444, 0.4445], ["O", 0.4012, 0.9514, 0.4077], ["O", 0.7213, 0.4239, 0.639], ["La", 0.6532, 0.2935, 0.4882], ["La", 0.1234, 0.8976, 0.7062], ["La", 0.9343, 0.0993, 0.2423], ["O", 0.154, 0.4083, 0.6883], ["O", 0.916, 0.4992, 0.8325], ["O", 0.565, 0.0953, 0.5228], ["O", 0.7552, 0.4242, 0.3852], ["O", 0.9185, 0.9124, 0.6711], ["La", 0.1197, 0.6067, 0.432], ["O", 0.8606, 0.4844, 0.1611], ["La", 0.45, 0.1202, 0.2371], ["O", 0.7326, 0.7141, 0.2049], ["La", 0.5954, 0.5916, 0.6605], ["O", 0.9787, 0.9751, 0.403], ["O", 0.5646, 0.2695, 0.3059], ["O", 0.5362, 0.7922, 0.0416], ["O", 0.2362, 0.481, 0.3108], ["La", 0.183, 0.6036, 0.7578], ["La", 0.7301, 0.3748, 0.8311], ["La", 0.1786, 0.2803, 0.3341], ["La", 0.3634, 0.0918, 0.5715], ["O", 0.3145, 0.2685, 0.1923], ["Hf", 0.1236, 0.8931, 0.3364], ["O", 0.0608, 0.2288, 0.9447], ["O", 0.3078, 0.2323, 0.9277], ["O", 0.2928, 0.7859, 0.722], ["O", 0.0089, 0.0218, 0.0636], ["La", 0.8807, 0.1164, 0.9261], ["O", 0.2431, 0.7608, 0.3077], ["La", 0.4383, 0.4335, 0.2832]]}, "structure_after_r2scan": {"lattice_angstrom": [[12.002, 0.128, 0.059], [0.128, 11.379, -0.256], [0.059, -0.256, 11.507]], "sites_fractional": [["La", 0.0944, 0.8319, 0.0476], ["La", 0.162, 0.2731, 0.7615], ["O", 0.7453, 0.9315, 0.5247], ["O", 0.9111, 0.6755, 0.3742], ["La", 0.4709, 0.1207, 0.9428], ["O", 0.8011, 0.0715, 0.1113], ["La", 0.4012, 0.8157, 0.2019], ["O", 0.9053, 0.7621, 0.0441], ["La", 0.3712, 0.8438, 0.8968], ["La", 0.419, 0.4165, 0.8651], ["O", 0.4128, 0.5575, 0.7099], ["O", 0.2105, 0.0959, 0.6584], ["La", 0.6896, 0.9049, 0.0985], ["La", 0.3535, 0.7786, 0.525], ["O", 0.5725, 0.2894, 0.9437], ["O", 0.6352, 0.4631, 0.202], ["O", 0.2009, 0.4807, 0.8961], ["Hf", 0.8964, 0.4016, 0.3052], ["O", 0.7629, 0.908, 0.905], ["O", 0.8099, 0.2504, 0.3203], ["La", 0.6, 0.5942, 0.0561], ["O", 0.0101, 0.8561, 0.255], ["O", 0.6084, 0.5234, 0.8561], ["O", 0.1605, 0.0711, 0.289], ["O", 0.7482, 0.7312, 0.692], ["O", 0.9585, 0.265, 0.6723], ["O", 0.5575, 0.7738, 0.5141], ["O", 0.0676, 0.7612, 0.8545], ["La", 0.6827, 0.2499, 0.1324], ["O", 0.5299, 0.4796, 0.4649], ["La", 0.1973, 0.1301, 0.0496], ["La", 0.9322, 0.4518, 0.6089], ["La", 0.345, 0.4369, 0.5516], ["La", 0.6559, 0.6209, 0.3556], ["La", 0.9758, 0.401, 0.002], ["Hf", 0.9053, 0.6853, 0.1982], ["O", 0.0714, 0.6299, 0.1654], ["O", 0.8275, 0.2826, 0.9878], ["O", 0.2806, 0.7371, 0.0477], ["La", 0.8814, 0.7064, 0.8433], ["O", 0.2128, 0.9596, 0.9098], ["La", 0.6778, 0.9354, 0.7364], ["La", 0.9006, 0.799, 0.5444], ["O", 0.3797, 0.3033, 0.6932], ["O", 0.5815, 0.923, 0.284], ["O", 0.3413, 0.2454, 0.4451], ["O", 0.4861, 0.6477, 0.2602], ["O", 0.75, 0.1302, 0.7666], ["O", 0.9858, 0.6433, 0.6501], ["La", 0.8693, 0.1099, 0.5915], ["La", 0.2337, 0.546, 0.0845], ["O", 0.248, 0.6165, 0.5285], ["O", 0.3596, 0.9988, 0.0949], ["O", 0.4876, 0.9796, 0.782], ["O", 0.0143, 0.2909, 0.2035], ["O", 0.5721, 0.0896, 0.1043], ["O", 0.0222, 0.4276, 0.4129], ["O", 0.1038, 0.838, 0.5223], ["O", 0.4244, 0.4999, 0.06], ["Hf", 0.59, 0.9382, 0.452], ["O", 0.4152, 0.9626, 0.4524], ["O", 0.7117, 0.4075, 0.6386], ["La", 0.6523, 0.3105, 0.4583], ["La", 0.1278, 0.9305, 0.7249], ["La", 0.9425, 0.0929, 0.2404], ["O", 0.1472, 0.4299, 0.6413], ["O", 0.8894, 0.4932, 0.8476], ["O", 0.5862, 0.1108, 0.5134], ["O", 0.7855, 0.4696, 0.4249], ["O", 0.9285, 0.9576, 0.7057], ["La", 0.1202, 0.6239, 0.3827], ["O", 0.879, 0.5068, 0.1707], ["La", 0.4289, 0.1097, 0.27], ["O", 0.7332, 0.7136, 0.1945], ["La", 0.6048, 0.5865, 0.6661], ["O", 0.9757, 0.0248, 0.4369], ["O", 0.5491, 0.2606, 0.292], ["O", 0.5297, 0.7893, 0.0305], ["O", 0.2458, 0.4806, 0.2979], ["La", 0.1727, 0.6154, 0.735], ["La", 0.7283, 0.3406, 0.824], ["La", 0.1761, 0.285, 0.3383], ["La", 0.3945, 0.1193, 0.6026], ["O", 0.312, 0.2539, 0.1911], ["Hf", 0.1131, 0.9255, 0.3704], ["O", 0.0557, 0.226, 0.925], ["O", 0.3126, 0.2314, 0.9169], ["O", 0.286, 0.7987, 0.7144], ["O", 0.026, 0.0249, 0.0612], ["La", 0.8904, 0.0836, 0.9235], ["O", 0.2421, 0.8012, 0.3342], ["La", 0.4418, 0.4307, 0.2559]]}, "run_times": ["r²SCAN and HSE06 on the channel's crystal in our DFT code (8 atoms): 40 s on 16 vCPUs (AMD EPYC).", "melt, quench and vibrations of the glass with PET-MAD, 6 runs (92 atoms): 702 to 2,034 s each on 4 vCPUs (AMD EPYC, Intel Xeon).", "r²SCAN relaxation of the glass in our DFT code, 6 runs (92 atoms): 170 to 773 s each on 16 vCPUs (AMD EPYC, Intel Xeon).", "levels of the glass in our DFT code, once with HSE06 and twice with dielectric-dependent PBE0, 6 runs (92 atoms): 469 to 843 s each on 16 vCPUs (AMD EPYC, Intel Xeon).", "melt and quench of the insulator on the channel with PET-MAD, 10 runs (206 atoms): 368 to 1,151 s each on 16 vCPUs (AMD EPYC, Intel Xeon).", "r²SCAN relaxation of the stack in our DFT code, 10 runs (206 atoms): 172 to 682 s each on 16 vCPUs (AMD EPYC, Intel Xeon)."]}